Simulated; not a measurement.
{"material": "amorphous Al₅₈Si₄₂ oxide", "family": "silicate glasses and oxynitrides", "design": {"base": "Al", "second": "Si", "second_percent": 42, "third": null, "third_percent": 0, "fourth": null, "fourth_percent": 0, "nitrogen": 0}, "nominal_atomic_percent": {"Al": 21.4, "O": 63.1, "Si": 15.5}, "method": "One cell of this glass, which learned potentials quenched from the melt and DFT then relaxed. One cell's values scatter about the glass's. Springs kept the hot anions from pairing. So fast a quench leaves more disorder than a real glass has, and the composition may really crystallise or unmix. VASP then calculated the cells in r²SCAN+rVV10 at one k-point, without spin. A learned potential proposes how the ions follow a strain or a field, and directions in which it slides are pinned. That can leave one cell's modulus a fifth too high. The moduli are Voigt's averages, an upper bound. Neighbours are counted within 1.32 times the cation's usual distance to its three nearest anions, and their means are over the cations. The mean bond length averages each kind of bond's median. The formation energy is from the elements' crystals and molecules, with no correction. The electrons' responses are plain r²SCAN's. The spectrum is of independent electrons on a finer mesh, with the empty bands raised by HSE06's shift. Tauc's line is fitted where α is 30,000 to 200,000 per cm, and no gap is given where it ends well below the cells' lowest transitions. The index is at 633 nm, from ε∞ in a finite field, with that spectrum's dispersion.", "check_against_measurements": {"summary": "Against measurements on dense films and bulk glasses of oxides and oxynitrides, this method's mean error, and its root-mean-square error in a change, were: density 1% low and 5% (45 cases); Young's modulus 18% low and 21% (29 cases); index 1% high and 3% (34 cases); dielectric constant κ 3% low and 37% (76 cases); Tauc gap 13% low and 23% (31 cases, and 1 with no value). Over amorphous materials of all sorts, they were 1% high and 2% for 50 bond lengths, and 1% high and 13% for 53 coordination numbers. No formation energy or thermal conductivity was compared.", "properties": {"density": {"bar": "met", "least_change_taken_as_resolved": "12%"}, "Young's modulus": {"bar": "missed, with an error in a change of 21% (23% among films), against a bar of 11% and 64% for predicting no change", "least_change_taken_as_resolved": "26%"}, "refractive index": {"bar": "missed, with an error in a change of 4.1% among films, against a bar of 3.5% and 19% for predicting no change", "least_change_taken_as_resolved": "7%"}, "dielectric constant κ": {"bar": "missed, with an error in a change of 37% (45% among films), against a bar of 15% and 90% for predicting no change", "least_change_taken_as_resolved": "45%"}, "Tauc gap": {"bar": "missed, with an error in a change of 23%, against a bar of 9% and 39% for predicting no change", "least_change_taken_as_resolved": "26%"}, "mean bond length": {"bar": "missed, with an error in a change of 2.7% among films, against a bar of 2% and 22% for predicting no change", "least_change_taken_as_resolved": "4%"}, "mean coordination number": {"bar": "missed, with an error in a change of 13% (15% among films), against a bar of 10% and 69% for predicting no change", "least_change_taken_as_resolved": "17%"}}}, "atoms_in_the_cell": {"Al": 22, "O": 63, "Si": 15}, "density_g_per_cm3": 2.65, "youngs_modulus_gpa": 103.035, "mean_coordination": 4.351, "mean_bond_length_angstrom": 1.746, "formation_energy_ev_per_atom": -3.074, "bulk_modulus_gpa": 63.835, "shear_modulus_gpa": 41.851, "failures": [], "structure_from_the_learned_potential": {"cubic_cell_side_angstrom": 10.836, "positions_angstrom": {"Al": [[5.94, 9.654, 8.81], [5.684, 5.149, 10.092], [6.248, 8.83, 0.915], [5.717, 1.467, 7.391], [8.82, 7.886, 4.259], [3.926, 7.209, 1.181], [3.748, 0.488, 9.993], [10.594, 7.138, 8.501], [7.478, 3.638, 0.486], [10.735, 1.267, 5.799], [0.165, 6.852, 5.746], [2.435, 5.413, 6.532], [8.135, 3.091, 7.083], [3.559, 4.658, 1.536], [7.433, 7.888, 7.092], [0.337, 4.279, 8.372], [10.123, 9.428, 6.08], [4.375, 8.839, 3.64], [1.113, 9.524, 4.017], [6.378, 3.449, 3.093], [5.058, 3.473, 5.52], [2.18, 6.799, 3.547]], "O": [[5.531, 2.231, 4.257], [6.891, 4.801, 1.816], [7.324, 6.771, 3.587], [9.603, 0.152, 6.888], [5.69, 8.324, 7.608], [2.739, 1.92, 10.135], [5.768, 3.367, 10.481], [5.125, 0.391, 8.74], [9.671, 6.246, 4.621], [9.386, 2.646, 5.739], [1.705, 6.23, 5.129], [5.481, 8.885, 10.24], [6.894, 6.548, 6.092], [10.72, 8.089, 7.022], [0.549, 5.752, 7.244], [2.582, 8.543, 3.774], [9.855, 3.006, 8.121], [0.777, 8.05, 9.502], [4.592, 3.328, 2.019], [3.282, 3.944, 5.665], [0.74, 6.427, 2.687], [8.047, 3.346, 3.658], [1.333, 2.076, 6.318], [7.618, 1.575, 7.999], [4.887, 8.414, 1.998], [7.105, 10.242, 1.288], [9.332, 0.545, 1.879], [10.447, 1.644, 3.845], [7.688, 9.808, 8.359], [6.313, 3.092, 6.692], [0.736, 1.846, 1.279], [0.495, 3.054, 9.891], [10.71, 8.361, 4.583], [8.547, 7.164, 8.397], [0.591, 10.508, 5.402], [4.977, 7.467, 4.513], [4.711, 0.915, 0.581], [9.621, 0.728, 9.421], [8.455, 8.672, 5.828], [3.33, 7.742, 8.827], [4.509, 5.707, 0.407], [2.549, 7.883, 0.509], [2.622, 10.044, 9.803], [5.434, 5.982, 8.666], [7.393, 0.405, 3.753], [4.015, 2.038, 7.012], [8.686, 9.074, 3.032], [3.413, 6.083, 2.556], [6.107, 0.378, 6.084], [10.548, 4.102, 3.579], [5.715, 4.784, 4.404], [8.127, 4.718, 7.642], [4.828, 10.46, 3.928], [2.149, 4.008, 0.853], [7.167, 7.335, 0.981], [10.093, 5.505, 9.314], [3.818, 6.393, 6.752], [9.188, 5.905, 2.033], [0.925, 10.498, 2.641], [8.88, 2.914, 10.713], [2.1, 4.001, 7.812], [7.513, 5.165, 10.172], [6.789, 2.339, 1.617]], "Si": [[5.959, 0.602, 4.508], [2.287, 8.478, 9.876], [5.311, 2.317, 0.909], [8.474, 5.587, 8.901], [9.49, 3.003, 4.13], [4.539, 7.117, 7.978], [2.652, 2.82, 6.764], [1.652, 2.651, 0.192], [10.824, 0.895, 2.342], [9.85, 2.324, 9.627], [10.301, 5.647, 3.175], [8.11, 10.475, 2.486], [8.609, 0.29, 8.2], [6.111, 6.381, 4.731], [7.616, 6.257, 2.023]]}}, "structure_relaxed_by_dft": {"cubic_cell_side_angstrom": 10.823, "positions_angstrom": {"Al": [[5.933, 9.606, 8.815], [5.674, 5.121, 10.058], [6.271, 8.811, 0.916], [5.65, 1.459, 7.416], [8.835, 7.896, 4.24], [3.956, 7.206, 1.161], [3.739, 0.491, 9.964], [10.571, 7.121, 8.482], [7.463, 3.627, 0.486], [10.711, 1.268, 5.793], [0.185, 6.835, 5.731], [2.436, 5.376, 6.528], [8.089, 3.08, 7.084], [3.557, 4.665, 1.519], [7.444, 7.922, 7.087], [0.316, 4.263, 8.356], [10.136, 9.42, 6.068], [4.38, 8.862, 3.619], [1.131, 9.523, 4.008], [6.367, 3.473, 3.07], [5.09, 3.552, 5.486], [2.196, 6.794, 3.535]], "O": [[5.529, 2.277, 4.256], [6.866, 4.809, 1.801], [7.346, 6.785, 3.569], [9.587, 0.151, 6.865], [5.678, 8.308, 7.589], [2.709, 1.902, 10.14], [5.75, 3.346, 10.46], [5.164, 0.361, 8.786], [9.674, 6.241, 4.602], [9.328, 2.636, 5.738], [1.727, 6.198, 5.114], [5.49, 8.801, 10.231], [6.92, 6.568, 6.086], [10.726, 8.075, 7.007], [0.532, 5.726, 7.212], [2.594, 8.537, 3.762], [9.802, 3.0, 8.114], [0.786, 8.005, 9.491], [4.577, 3.329, 2.015], [3.319, 3.864, 5.736], [0.762, 6.403, 2.674], [8.035, 3.383, 3.635], [1.282, 2.118, 6.352], [7.581, 1.557, 7.979], [4.919, 8.393, 1.999], [7.079, 10.251, 1.294], [9.309, 0.585, 1.872], [10.419, 1.638, 3.862], [7.676, 9.758, 8.314], [6.234, 3.092, 6.724], [0.723, 1.884, 1.307], [0.477, 3.034, 9.871], [10.724, 8.35, 4.57], [8.542, 7.161, 8.385], [0.611, 10.506, 5.395], [5.012, 7.524, 4.519], [4.679, 0.897, 0.591], [9.59, 0.706, 9.4], [8.469, 8.675, 5.811], [3.32, 7.678, 8.795], [4.513, 5.7, 0.389], [2.576, 7.89, 0.502], [2.644, 10.014, 9.728], [5.451, 5.956, 8.63], [7.383, 0.443, 3.759], [3.902, 1.922, 7.249], [8.69, 9.102, 3.034], [3.435, 6.085, 2.547], [6.048, 0.405, 6.079], [10.552, 4.082, 3.591], [5.72, 4.833, 4.38], [8.087, 4.715, 7.618], [4.809, 10.495, 3.89], [2.142, 4.034, 0.823], [7.219, 7.341, 0.966], [10.071, 5.486, 9.289], [3.84, 6.346, 6.709], [9.193, 5.851, 2.016], [0.918, 10.495, 2.635], [8.863, 2.89, 10.718], [2.089, 4.016, 7.843], [7.501, 5.143, 10.157], [6.769, 2.338, 1.622]], "Si": [[5.937, 0.64, 4.501], [2.297, 8.448, 9.844], [5.29, 2.299, 0.909], [8.449, 5.579, 8.879], [9.461, 3.004, 4.136], [4.546, 7.085, 7.941], [2.638, 2.775, 6.852], [1.631, 2.662, 0.196], [10.803, 0.909, 2.35], [9.817, 2.307, 9.614], [10.308, 5.624, 3.164], [8.094, 10.496, 2.487], [8.58, 0.278, 8.169], [6.137, 6.424, 4.722], [7.63, 6.247, 2.008]]}}, "run_times": ["melt and quench on the learned potential PET-MAD-S 1.6, 6 runs (100 to 103 atoms): 3,483 to 9,399 s each on 4 vCPUs (AMD EPYC, Intel Xeon).", "r²SCAN+rVV10 relaxation in VASP, 6 runs (100 to 103 atoms): 179 to 346 s each on 16 vCPUs (AMD EPYC, Intel Xeon).", "r²SCAN response to a field in VASP, 4 runs (103 atoms): 482 to 1,229 s each on 16 vCPUs (AMD EPYC, Intel Xeon).", "r²SCAN+rVV10 force constants in VASP, 4 runs (103 atoms): 331 to 470 s each on 16 vCPUs (AMD EPYC, Intel Xeon).", "r²SCAN+rVV10 elastic constants in VASP, 5 runs (100 to 103 atoms): 542 to 829 s each on 16 vCPUs (AMD EPYC, Intel Xeon).", "HSE06 levels in VASP, 4 runs (103 atoms): 75 to 97 s each on 16 vCPUs (AMD EPYC, Intel Xeon).", "r²SCAN optical spectrum in VASP, 4 runs (103 atoms): 328 to 676 s each on 16 vCPUs (AMD EPYC, Intel Xeon).", "r²SCAN+rVV10 elastic constants in VASP, with no result: 1,014 s on 16 vCPUs (AMD EPYC)."]}